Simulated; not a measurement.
{"step": "Ta(CH3)2(NH2)Cl2* → Ta(CH3)2(NH)Cl2* + H*", "face": "ε-TaN(10-11)", "about": "Part of a network of reactions for the thermal atomic layer deposition of TaN on itself. The slab was cut from the crystal at rev-vdW-DF2's lattice (a = 5.210, c = 2.913 Å), and is 9.2 Å thick, with its lowest 58% of atoms held and N outermost. In rev-vdW-DF2 it had the lowest surface energy of 12 endings with the film's own formula, of 4 low-index faces that aren't polar, each in its smallest cell. In rev-vdW-DF2's tests of this slab with Cl, CO and an adatom, a finer k-mesh than the energies' moved an energy of adsorption by up to 0.02 eV (0.7%), a wider cell (where the site was the same) by 0.006 eV (0.3%), and more held layers by 0.03 eV (1.1%), where the percentages are of those energies' mean size. Vibrations are taken on a rigid slab, so by the reduced mass the stretch of a bond to one of its N, other than H's, can be a quarter or more too low. The film is taken to be this form of the crystal, though it may grow in another, or be amorphous.", "method": "Plane-wave PAW DFT in our DFT code. rev-vdW-DF2 made the structures and vibrations, from starts that learned potentials proposed, and r²SCAN+rVV10, optB88-vdW and RPBE are single points on those structures. optB88-vdW is close kin to rev-vdW-DF2, so their agreement shows little, and RPBE has no dispersion, so it binds large fragments too weakly. A star marks what is adsorbed. Each fragment is alone in its cell on a clean face, where a film that grows is crowded and rough. Energies are electronic, with no zero-point energy unless they say so. The slab is Ta48N48, with its lowest 56 atoms held, in a cell of 1.12 nm² by 27.5 Å, with a dipole correction. Its k-mesh is 2×2 shifted for structures and 3×3 shifted for energies, which are extrapolated from a Gaussian smearing of 0.2 eV. Each energy had a search for lower electronic states. rev-vdW-DF2's also tested for a magnet, and the other methods have spin only where it found one. Wavenumbers are with the slab held still, so by the reduced mass the stretch of a bond to one of its atoms is too low, by up to about half where that atom is much the lighter. Reactants and products are each at their lowest found, and apart, from runs that aren't among those timed here. Atoms count as bonded within 1.22 times the sum of their covalent radii plus 0.1 Å, and hollows of different stacking aren't told apart.", "search": "The learned potential PET-MAD began 18 scans and 40 guesses with the bonds half made, and refined the lowest, which it also tried at 24 other places. Another learned potential climbed from 32 copies of the lowest tops. A second search began from a low pose of Ta(CH3)2(NH2)Cl2* that DFT had relaxed. DFT tried 2 of the lowest paths, and a lower one may exist. Moves between sites and conformers are taken to be faster than the step. One calculator jumped between all these structures, which is the likely cause of any warning on its trajectory's energy.", "known_errors": ["Against 15 barriers of small molecules on Ru, Rh, Ir and NiAl, derived from measurements (three are those of functionals that match molecular beams, one of them RPBE), the mean absolute error was 0.41 eV (46% of the mean size) in rev-vdW-DF2, 0.50 (55%) in r²SCAN+rVV10, 0.35 (39%) in optB88-vdW and 0.16 (18%) in RPBE. On average rev-vdW-DF2 put the 7 from the gas 0.56 eV (77%) too low, the 5 splittings on the surface 0.29 eV (31%) too low and the 3 recombinations 0.28 eV (22%) too high. In rev-vdW-DF2, 29 differences between them of over 0.2 eV (0.87 on average) were 58% off, and 86% had the right sign. So rev-vdW-DF2 missed our pass mark (0.2 eV and 25%, with differences under 50% off and 85% right in sign). RPBE met it. Trends between faces are barely tested. No measured case had a halogen, a precursor or a large ligand, or was on Mo or a silicide.", "In all 26 whole reactions that were checked against tabulated enthalpies (of metal halides, carbonyls and RuO₄), all four methods put the way from the gaseous precursor to the film too far uphill, by a mean 1.6 to 1.9 eV a molecule (47% to 57% of the mean size). Their spread doesn't show this error, and how it's shared among the steps is unknown.", "A random 162 steps were searched again on PET-MAD alone, about three times as hard and from another seed. In rev-vdW-DF2 its top was over 0.1 eV lower (about 14% of a typical barrier) in 24, and that much higher in 11. Only 10 of the lower ones were converged saddles that lead to the products, and those were at most 0.5 eV lower.", "As a test of the program alone, VASP made r²SCAN+rVV10 single points on the same structures for 1099 steps of smaller fragments without spin. Its barriers differed from our DFT code's by a mean 0.004 eV (0.6% of their mean size), and by at most 0.03."], "outcome": "The top is a saddle that was converged on DFT's forces, with a negative curvature along its mode. DFT relaxations from its two sides gave the structures before and after it. Those could stop at 0.05 eV/Å, so either may be a shelf and no true minimum.", "top_above_the_reactants_eV": {"rev-vdW-DF2": 1.4, "r²SCAN+rVV10": 1.5, "optB88-vdW": 1.33, "RPBE": 1.18, "range": "0.32 eV, 24% of their mean size (0.17 eV without RPBE)"}, "reaction_energy_eV": {"rev-vdW-DF2": -0.83, "r²SCAN+rVV10": -0.92, "optB88-vdW": -0.93, "RPBE": -1.01, "range": "0.18 eV, 20% of their mean size (0.10 eV without RPBE)", "signs": "agree"}, "rates": {"about": "By transition-state theory, at kT/h over the highest in free energy of the top and the two sides, with no tunnelling, diffusion or count of equivalent paths. Where two fragments meet, a constant is per site, and is to be multiplied by both coverages. The adsorbate's atoms vibrate harmonically on a rigid slab, with imaginary modes and those under 50 cm⁻¹ raised to that, which understates the entropy of what is loosely bound.", "°C": [200, 300, 400], "forward": {"rev-vdW-DF2_zero_point_change_to_the_top_eV": -0.21, "rev-vdW-DF2_prefactor_over_the_top_at_300_°C_per_s": "1.6e+14", "log10_rate_constant_per_s": {"rev-vdW-DF2": [1.4, 3.8, 5.4], "r²SCAN+rVV10": [0.4, 2.9, 4.7], "optB88-vdW": [2.2, 4.4, 5.9], "RPBE": [3.8, 5.7, 7.1], "range": [3.4, 2.8, 2.4], "range_without_RPBE": [1.8, 1.5, 1.2]}}, "backward": {"rev-vdW-DF2_zero_point_change_to_the_top_eV": -0.08, "rev-vdW-DF2_prefactor_over_the_top_at_300_°C_per_s": "9.0e+13", "log10_rate_constant_per_s": {"rev-vdW-DF2": [-9.0, -4.9, -2.0], "r²SCAN+rVV10": [-11.0, -6.6, -3.4], "optB88-vdW": [-9.3, -5.2, -2.2], "RPBE": [-8.6, -4.5, -1.7], "range": [2.4, 2.1, 1.7], "range_without_RPBE": [2.0, 1.7, 1.4]}}}, "in_rev-vdW-DF2": {"apart": {"Ta(CH3)2(NH2)Cl2*": "Ta to 2 N and 3 Ta; C to 1 Ta (×2); H to 1 Ta; Cl to 1 Ta; N to 2 Ta", "Ta(CH3)2(NH)Cl2*": "Ta to 1 N and 2 Ta; Cl to 1 Ta (×2); N to 2 Ta", "H*": "H to 2 Ta"}, "along_the_path": {"before": {"eV_against_the_top_on_the_structures_mesh": -0.56, "parting_N12–H13_Å": 1.03, "bonded": "Ta to 1 N and 2 Ta; Cl to 1 Ta; Cl to 2 Ta; N to 2 Ta"}, "top": {"eV_against_the_top_on_the_structures_mesh": 0.0, "parting_N12–H13_Å": 1.32, "bonded": "Ta to 1 N and 2 Ta; Cl to 1 Ta (×2); N to 2 Ta; H to 1 Ta"}, "after": {"eV_against_the_top_on_the_structures_mesh": -1.08, "parting_N12–H13_Å": 2.6, "bonded": "Ta to 1 N and 2 Ta; Cl to 1 Ta (×2); N to 2 Ta; H to 1 N"}}, "at_the_top": {"bonds_to_the_slab_Å": {"Ta1–N(s)": [2.02], "Ta1–Ta(s)": [2.91, 3.01], "Cl10–Ta(s)": [2.5], "Cl11–Ta(s)": [2.45], "N12–Ta(s)": [2.31, 2.44], "H13–Ta(s)": [2.08]}, "own_bonds_Å": {"Ta1–C2": 2.2, "Ta1–C6": 2.17, "Ta1–Cl10": 2.66, "Ta1–Cl11": 3.0, "Ta1–N12": 2.1, "N12–H13": 1.32}, "bader_charge_e": -0.71, "bader_charges_e": {"Ta1": 2.08, "C2": -0.46, "C6": -0.46, "Cl10": -0.62, "Cl11": -0.64, "N12": -1.38}, "work_function_eV": {"clean": 4.28, "with_it": 4.35}, "d_band_centre_of_the_bonded_atoms_when_clean_eV": 0.9, "largest_move_of_a_slab_atom_Å": 0.16, "wavenumbers_cm-1": "1514i 54 63 78 93 105 118 140 149 176 182 188 193 242 263 264 327 402 436 499 519 552 563 607 622 733 839 1120 1147 1301 1359 1368 1374 1381 1477 2753 2878 2908 2981 2984 2999 3302", "structure_Å": "Ta1 0.00 0.00 1.71; C2 1.61 -1.42 2.17; H3 1.32 -1.95 3.11; H4 2.57 -0.92 2.37; H5 1.76 -2.25 1.43; C6 0.10 0.92 3.67; H7 -0.54 0.35 4.37; H8 -0.29 1.95 3.64; H9 1.13 0.95 4.06; Cl10 -2.57 0.61 1.97; Cl11 2.44 1.72 1.50; N12 -1.07 -1.59 0.86; H13 -0.55 -2.80 0.76; H14 -1.96 -1.87 1.31; Ta(s) 1.25 0.16 -0.92; Ta(s) -2.08 0.21 -0.46; N(s) -0.27 1.18 0.08; Ta(s) 3.39 2.80 -0.48; Ta(s) -0.73 -2.41 -1.28"}}, "doubts": ["Some of these results are doubtful; see the notes after them."], "notes_on_the_results": {"doubts": ["Ta(CH3)2(NH2)Cl2* is 0.25 eV higher in rev-vdW-DF2 in the lowest pose found with no bond past the usual limit."]}, "run_times": ["a search for a fragment's poses with the learned potential PET-MAD (110 atoms): 963 s on 16 vCPUs (Intel Xeon).", "a search for a step's saddles with the learned potential PET-MAD, 2 runs (110 atoms): 1,859 to 2,041 s each on 16 vCPUs (AMD EPYC, Intel Xeon).", "rev-vdW-DF2 search for a saddle and its ends in our DFT code, with the learned potential PET-MAD choosing the steps, 3 runs (110 atoms): 2,176 to 5,661 s each on 16 vCPUs (Intel Xeon).", "rev-vdW-DF2 relaxation of a slab in our DFT code (96 atoms): 72 s on 16 vCPUs (AMD EPYC).", "rev-vdW-DF2 single point on a slab in our DFT code, with a search for lower electronic states, 3 runs (96 to 110 atoms): 88 to 1,476 s each on 16 vCPUs (AMD EPYC, Intel Xeon).", "r²SCAN+rVV10 single point on a slab in our DFT code, with a search for lower electronic states, 2 runs (96 to 110 atoms): 280 to 642 s each on 16 vCPUs (AMD EPYC).", "optB88-vdW single point on a slab in our DFT code, with a search for lower electronic states, 2 runs (96 to 110 atoms): 127 to 150 s each on 16 vCPUs (AMD EPYC, Intel Xeon).", "RPBE single point on a slab in our DFT code, with a search for lower electronic states, 2 runs (96 to 110 atoms): 103 to 205 s each on 16 vCPUs (Intel Xeon).", "searches for saddles and their ends with a learned potential, and not DFT (110 atoms): 9 s on one shared H100.", "rev-vdW-DF2 force constants of an adsorbate by finite differences in our DFT code, 3 runs (110 atoms): 679 to 1,603 s each on 16 vCPUs (AMD EPYC, Intel Xeon)."]}